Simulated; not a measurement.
{"formula": "Bi12SiO20", "space_group": "I23", "property": "the elastic constants, and the bulk, shear and Young's moduli", "method": {"name": "small strains, starting from the crystal as relaxed in r²SCAN+D4", "program": "our DFT code", "run_in": "r²SCAN+D4", "as_run": ["Our DFT code strained the relaxed crystal, in r²SCAN+D4."], "in_general": "The cell is strained slightly along each independent direction, its atoms are relaxed, and the elastic constants are read from the stresses, in the ground state's own method and magnetic order. The moduli are Hill's means for a dense polycrystal at 0 K. They say how a perfect crystal gives at first, and nothing of when it yields or breaks. Our DFT code, VASP or ABINIT gives the forces and stresses, and our own scripts fit the constants to them. Outside our DFT code they also relax the atoms, and they correct VASP's stress for its cutoff."}, "notes": ["Our DFT code strained the relaxed crystal, in r²SCAN+D4."], "structure": {"cell": {"a": 10.095}, "sites": [["Bi", "24f", 0.0156, 0.1753, 0.3181], ["Si", "2a", 0, 0, 0], ["O", "8c", 0.1972, 0.1972, 0.1972], ["O", "8c", 0.4057, 0.4057, 0.4057], ["O", "24f", 0.0138, 0.3665, 0.7523]], "relaxed_in": "r²SCAN+D4", "starting_structure": "a measured one from the Crystallography Open Database"}, "values": {"bulk_modulus_in_GPa": 67, "shear_modulus_in_GPa": 34, "Young's_modulus_in_GPa": 88}, "notes_on_the_results": {"notes": ["Elastic constants in GPa (atoms relaxed under strains of about 1%): C₁₁ = 138, C₁₂ = 32.4, C₄₄ = 25.7.", "A polycrystal, by Hill's mean: bulk modulus 67.5 GPa, shear modulus 34.4 GPa, Young's modulus 88.2 GPa, Poisson's ratio 0.28.", "A scan of these strained cells with the program dftd4 found no sharp step in D4."]}, "run_times": {"this_calculation": ["Our DFT code, r²SCAN+D4 relaxation in a fixed cell for the elastic constants, 3 runs (33 atoms, 32 k-points): from 13 s (1 step) to 4.7 min (9 steps) on 16 vCPUs, summing to 6.6 min.", "dftd4, D4 dispersion coefficients under strain (33 atoms): 1 s on 4 vCPUs (Intel Xeon).", "Together these used 1.8 vCPU-hours."]}}